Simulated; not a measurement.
{"formula": "SnGe2Te3", "space_group": "P-3m1", "property": "effective masses", "method": {"name": "r²SCAN+rVV10 without spin–orbit coupling or phonons, as the bare bands' conductivity masses, averaged over each edge's carriers at 300 K", "program": "The DFT code and BoltzTraP2 26.3.1", "known_error": "Our tests don't cover masses that fail their checks, or that are from a gap under 0.1 eV."}, "notes": ["Carrier masses, by BoltzTraP2 on the DFT code's bands in r²SCAN+rVV10 without spin–orbit coupling, whose gap is 0.05 eV. They are averaged over the carriers in all of a band edge's valleys at 300 K, with one relaxation time. The figures in these notes are only a guide, and aren't given as values."], "caution": "Some of these results are doubtful; see the notes after them.", "values": {"electron_mass_mₑ": null, "hole_mass_mₑ": null}, "structure": {"cell": {"a": 4.282, "c": 10.522}, "sites": [["Sn", "1a", 0, 0, 0], ["Ge", "2d", "1/3", "2/3", 0.3409], ["Te", "1b", 0, 0, 0.5], ["Te", "2d", "1/3", "2/3", 0.8185]], "relaxed_in": "r²SCAN+rVV10", "starting_structure": "a calculated one from the Open Quantum Materials Database"}, "ground_state": {"method": "r²SCAN+rVV10", "program": "dft", "energy_above_hull_meV_per_atom": 36, "magnetic_order": "none"}, "notes_on_the_results": {"notes": ["Electrons, whose edge lies at L: 0.13 mₑ in the ab plane and 0.086 along c, with a harmonic mean of 0.11. Their density-of-states mass, with all bands and valleys, is 0.78 mₑ. At the edge's own wavevector, the next band lies 0.04 eV higher. Among the states within 0.1 eV of the edge, that vertical distance falls to zero.", "Holes, whose edge lies at A: 0.014 mₑ in the ab plane and 0.17 along c, with a harmonic mean of 0.020. Their density-of-states mass, with all bands and valleys, is 0.033 mₑ. At the edge's own wavevector, the next band lies 1.22 eV lower. Among the states within 0.1 eV of the edge, that vertical distance falls to about 1.03 eV.", "With a gap under 0.1 eV the masses are unsure, since a slight error in the levels could close it, or change a light mass greatly.", "The remaining notes are on the crystal's structure and ground state.", "In r²SCAN+rVV10, a gap as narrow as this crystal's is often half the real one, or less."]}, "run_times": {"this_property": ["r²SCAN+rVV10 single point with band energies (6 atoms, 144 k-points, bands at 50 k-points): 9 s on 4 vCPUs (AMD EPYC).", "r²SCAN+rVV10 single point with band energies, 5 runs (6 atoms, 144 k-points): from 7 s (bands at 320 k-points) to 11 s (bands at 274 k-points) on 16 vCPUs (AMD EPYC), summing to 43 s.", "BoltzTraP2, band interpolation and Boltzmann transport (6 atoms, 4 bands, 768 irreducible k-points): 49 s on 4 vCPUs (AMD EPYC).", "Together these used 15 vCPU-minutes."]}}